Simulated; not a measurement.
{"formula": "C10H11NO3S", "space_group": "P-1", "property": "Bader charges", "method": {"name": "r²SCAN+rVV10, with Bader's analysis of the density", "program": "our DFT code", "known_error": "In our tests on over 100 crystals, our DFT code's and VASP's mean charges of an element differed by 0.01 e in the median, and by about 0.3 e at most, in perchlorates, where our DFT code's match a calculation with all the electrons."}, "notes": ["Sites are numbered by element in the order of the structure's list, and are given only where an element's atoms differ by 0.05 e or more.", "A Bader charge is not an oxidation state: in a salt it's usually smaller, and in an alloy it also counts how the atoms share the space.", "Our own script averages the atoms' charges, and gives any maximum of the density on a bond between two like atoms of a non-metal or metalloid to those atoms.", "The remaining notes are on the crystal's structure and ground state.", "In a crystal of molecules, the gap in r²SCAN+rVV10 was typically 35 to 45% narrower than by G₀W₀ in our tests."], "values": {"mean_charges_e": {"C": 0.15, "H": 0.06, "O": -1.29, "N": -1.44, "S": 3.14}, "charges_of_unlike_sites_e": {"C1": -0.02, "C2": -0.01, "C3": -0.01, "C4": -0.02, "C5": 0.0, "C6": 0.01, "C7": 1.41, "C8": 0.39, "C9": -0.21, "C10": -0.02, "H1": 0.03, "H2": 0.05, "H3": 0.09, "H4": 0.1, "H5": 0.03, "H6": 0.1, "H7": 0.11, "H8": 0.03, "H9": 0.07, "H10": 0.02, "H11": 0.04, "O1": -1.14, "O2": -1.37, "O3": -1.37}, "mean_basin_volumes_Å3": {"C": 9.6, "H": 6.3, "O": 17.1, "N": 15.5, "S": 5.8}}, "structure": {"cell": {"a": 8.093, "b": 8.515, "c": 8.666, "alpha": 99.41, "beta": 108.05, "gamma": 115.44}, "sites": [["C", "2i", -0.0159, 0.3832, 0.1534], ["C", "2i", 0.0816, 0.8381, 0.1055], ["C", "2i", 0.0946, 0.7868, 0.5185], ["C", "2i", 0.1474, 0.7492, 1.0111], ["C", "2i", 0.1188, 0.2086, 0.9704], ["C", "2i", 0.1853, 0.4284, 0.2314], ["C", "2i", 0.2284, 0.1359, 0.9041], ["C", "2i", 0.2487, 0.9591, 0.6743], ["C", "2i", 0.2475, 0.3383, 0.1361], ["C", "2i", 0.3796, 0.116, 0.6281], ["H", "2i", -0.0003, 0.6746, 0.552], ["H", "2i", -0.0029, 0.8153, 0.4235], ["H", "2i", 0.0725, 0.5489, 0.7784], ["H", "2i", 0.1845, 0.9432, 0.2324], ["H", "2i", 0.1752, 0.741, 0.4604], ["H", "2i", 0.3037, 0.7842, 0.0638], ["H", "2i", 0.2868, 0.5277, 0.3614], ["H", "2i", 0.2863, 0.1392, 0.5236], ["H", "2i", 0.3403, 0.931, 0.7754], ["H", "2i", 0.4761, 0.0802, 0.585], ["H", "2i", 0.4754, 0.2445, 0.7384], ["O", "2i", 0.1318, 0.0171, 0.7467], ["O", "2i", 0.3575, 0.4751, 0.7889], ["O", "2i", 0.4785, 0.7235, 0.6703], ["N", "2i", 0.4149, 0.1947, 0.0065], ["S", "2i", 0.4826, 0.348, 0.1909]], "relaxed_in": "r²SCAN+rVV10", "starting_structure": "a measured one from the Crystallography Open Database"}, "ground_state": {"method": "r²SCAN+rVV10", "program": "our DFT code", "energy_above_hull_meV_per_atom": 227, "magnetic_order": "none"}, "notes_on_the_results": {"notes": ["The remaining notes are on the crystal's structure and ground state.", "Its volume ends 7% smaller than in the measured structure from which it began. The calculation leaves out thermal and zero-point expansion."]}, "run_times": {"this_property": ["Our DFT code, r²SCAN+rVV10 single point with Bader charges (52 atoms, 100 k-points): 40 s on 16 vCPUs (Intel Xeon)."]}}